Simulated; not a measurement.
{"formula": "LiNdP4N8", "space_group": "Pnma", "property": "refractive index and optical absorption", "method": {"name": "r²SCAN by independent particles, moved to HSE06's gap, without excitons, local fields, phonons or spin–orbit coupling", "program": "our DFT code", "known_error": "We have no test with 4f electrons held in the core, and in our tests on 54 other crystals with direct gaps over 1.2 eV, it missed the refractive index measured below the gap by 3% on average."}, "notes": ["The 4f electrons of Nd are held in the core, so every transition from or to them is missing, and the real crystal can absorb light below these onsets.", "The remaining notes are on the crystal's structure and ground state.", "Nd is calculated as trivalent, with its 4f electrons held in the core, so their moment and levels are left out. Its PAW file is pslibrary's, regenerated with an added f projector that was set by agreement with VASP.", "The gap in r²SCAN is usually too narrow, but the 4f levels that are left out, above all Pr's and Tb's, can really lie inside a wide gap, and make the real one narrower still."], "structure": {"cell": {"a": 8.745, "b": 7.881, "c": 9.135}, "sites": [["Li", "4c", 0.0531, 0.25, 0.0658], ["Nd", "4c", 0.4138, 0.25, 0.0855], ["P", "8d", 0.0704, 0.5628, 0.1908], ["P", "8d", 0.2289, 0.5591, 0.918], ["N", "4c", 0.199, 0.25, 0.42], ["N", "4c", 0.4766, 0.25, 0.6388], ["N", "8d", 0.0763, 0.5661, 0.8171], ["N", "8d", 0.1296, 0.5571, 0.3593], ["N", "8d", 0.1971, 0.0252, 0.0788]], "relaxed_in": "r²SCAN", "starting_structure": "a calculated one from the Materials Project"}, "values": {"refractive_index_at_long_wavelengths": 2.04, "electronic_permittivity": 4.17, "refractive_index_at_589_nm": 2.08, "refractive_index_at_589_nm_by_polarisation": {"along a": 2.1, "along b": 2.08, "along c": 2.07}, "birefringence_at_long_wavelengths": 0.024, "birefringence_at_589_nm": 0.028, "abbe_number": 41, "onset_of_direct_absorption_at_1_per_μm_eV": 5.11, "onset_above_band_gap_eV": 0.3, "onset_of_direct_absorption_at_10_per_μm_eV": 5.7, "direct_absorption_at_589_nm_per_μm": 0, "efficiency_of_an_ideal_solar_cell_0.5_μm_thick_by_direct_absorption_percent": 0.0}, "ground_state": {"method": "r²SCAN", "program": "our DFT code", "energy_above_hull_meV_per_atom": 0, "magnetic_order_without_4f_moments": "none"}, "notes_on_the_results": {"notes": ["Every transition is moved up by 0.90 eV, which makes the least direct gap 4.92 eV, as in HSE06. The band gap in HSE06 is 4.81 eV, and without phonons nothing is absorbed between the two.", "The transition across r²SCAN's least direct gap, at Γ, is forbidden or nearly so: its Kane energy 2|p|²/m is under 0.01 eV. The first transition at that point whose mean Kane energy is 1 eV or more lies 1.18 eV higher.", "Some polarisation reaches 1 per μm at 5.08 eV, and at 5.16 eV all of them do, a spread of 0.08 eV. By axis, it is first reached at 5.15 eV along a, 5.16 eV along b and 5.08 eV along c.", "Up to 12 eV, the mean ε₂, smoothed by 0.1 eV, has a peak of 5.7 at 10.5 eV.", "The onsets share the error of HSE06's gap. In our tests on crystals other than halides to which it gave 4 to 6 eV, HSE06 missed 14 measured band gaps by 0.4 eV on average, nearly always too narrow, and 28 edges of absorption by as much, either way."]}, "run_times": {"this_property": ["Our DFT code, HSE06 single point with band energies (56 atoms, 8 k-points, bands at 5 k-points): 6.0 min on 16 vCPUs (AMD EPYC).", "Our DFT code, r²SCAN single point with independent-particle optics (56 atoms, 36 k-points, 313 bands, k·p interpolation between the k-points): 61 s on 16 vCPUs (AMD EPYC).", "Our DFT code, r²SCAN single point with independent-particle optics (56 atoms, 36 k-points, 1 k-point for the optics, 108 empty bands): 29 s on 16 vCPUs (AMD EPYC).", "Together these used 2.0 vCPU-hours."]}}